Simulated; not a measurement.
{"formula": "K2SeI2Br4", "space_group": "I4/m", "property": "electric field gradients and quadrupole couplings", "method": {"name": "r²SCAN+rVV10", "program": "our DFT code", "known_error": "In our tests on 74 crystals, 83 quadrupole couplings of various elements lay typically 10% from the measured ones, and within 25% four times in five, though small ones can be far off."}, "notes": ["The gradients are for atoms at rest. Vzz is the tensor's principal value of largest size. A coupling is the size of eQVzz/h, for the isotope's tabulated quadrupole moment Q (Stone, IAEA, INDC(NDS)-0833, 2021).", "Spin–orbit coupling is left out, which can move the gradients at and beside I. In our tests it moved some heavy elements' by next to nothing, and Bi's in Bi₂Se₃ by over half.", "The remaining notes are on the crystal's structure and ground state.", "The gap of a halide in r²SCAN+rVV10 is typically 25 to 35% too narrow, by our tests.", "With spin–orbit coupling a gap in r²SCAN+rVV10 is usually too narrow, so it needn't be nearer the real one than the gap without."], "values": {"sites": {"K": {"Vzz_1e21_V_per_m2": -0.43, "asymmetry": 0.0, "isotope": "39K", "quadrupole_coupling_size_MHz": 0.63, "highest_NQR_line_MHz": 0.315}, "Se": {"Vzz_1e21_V_per_m2": -10.2, "asymmetry": 0.0}, "I": {"Vzz_1e21_V_per_m2": 69.8, "asymmetry": 0.0, "isotope": "127I", "quadrupole_coupling_size_MHz": 1162, "highest_NQR_line_MHz": 349}, "Br": {"Vzz_1e21_V_per_m2": 47.5, "asymmetry": 0.06, "Vzz_axis": "at right angles to c (towards a neighbouring Se)", "isotope": "79Br", "quadrupole_coupling_size_MHz": 354, "highest_NQR_line_MHz": 177}}}, "structure": {"cell": {"a": 7.31, "c": 11.234}, "sites": [["K", "4d", 0, 0.5, 0.25], ["Se", "2a", 0, 0, 0], ["I", "4e", 0, 0, 0.2499], ["Br", "8h", 0.1882, 0.3, 0]], "relaxed_in": "r²SCAN+rVV10", "starting_structure": "a calculated one, made by putting other elements into a structure from the Materials Project or the Crystallography Open Database and relaxing it with the learned potential PET-OMat"}, "ground_state": {"method": "r²SCAN+rVV10", "program": "our DFT code", "energy_above_hull_meV_per_atom": 30, "magnetic_order": "none"}, "repeats": [{"of": "a calculation of field gradients", "report": ["Electric field gradients at Br, by VASP in r²SCAN+rVV10, for the crystal at rest. Vzz is the tensor's principal value of largest size, in 10²¹ V/m², and η its asymmetry. C_Q is the size of eQVzz/h, for ⁷⁹Br, which has spin 3/2 and Q = +308.7 mb. Every atom is held where it was in our DFT code's calculation of the field gradients.", "Br: Vzz = +46.3 at right angles to c (towards a neighbouring Se) and η = 0.06, so ⁷⁹Br has C_Q = 345 MHz and its NQR line at 173 MHz.", "Among this site's atoms, Vzz lies along 2 different directions.", "Vzz at other sites: K −0.42, Se −10.2, I +68.1.", "Spin–orbit coupling is left out, which can move the gradients at and beside I.", "In our tests in r²SCAN, gradients of over 10²¹ V/m² differed between the two codes by 2.5% in the median, and by 14% or more at one site in ten.", "The number of sites follows from the structure, which the repeat holds, so it isn't checked."]}], "notes_on_the_results": {"notes": ["Among the atoms of Br, Vzz lies along 2 different directions.", "By Löwdin's projections, Br's p orbital along the axis of Vzz holds 1.49 electrons, and the two across it 1.95 each on average. These counts move charge from anions to cations, so they compare only between sites with like neighbours, and to about 0.03 electron. In our tests such counts followed large changes of a gradient, but not always those of about 10%."]}, "run_times": {"this_property": ["Our DFT code, r²SCAN+rVV10 single point with electric field gradients (9 atoms, 5×5×5 k-mesh): 27 s on 4 vCPUs (Intel Xeon).", "Our DFT code, r²SCAN+rVV10 single point (9 atoms, 5×5×5 k-mesh): 33 s on 4 vCPUs (Intel Xeon).", "Together these used 4.0 vCPU-minutes."]}}